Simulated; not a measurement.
{"formula": "Ni3Si", "space_group": "P6_3/mmc", "property": "electric field gradients and quadrupole couplings", "method": {"name": "r²SCAN", "program": "our DFT code", "known_error": "In our tests on 74 crystals, 83 quadrupole couplings of various elements lay typically 10% from the measured ones, and within 25% four times in five, though small ones can be far off."}, "notes": ["The gradients are for atoms at rest. Vzz is the tensor's principal value of largest size. A coupling is the size of eQVzz/h, for the isotope's tabulated quadrupole moment Q (Stone, IAEA, INDC(NDS)-0833, 2021).", "The gradient at Ni is less sure than the known error says. In our repeats of gradients over 0.3 × 10²¹ V/m² that passed our other checks, our DFT code's and VASP's sizes differed by over a quarter at 17 of 48 sites of Ni and 12 of 44 of Ir, against 4% of all others."], "caution": "Some of these results are doubtful; see the notes after them.", "values": {"sites": {"Ni": {"Vzz_1e21_V_per_m2": -1.76, "asymmetry": 0.74, "Vzz_axis": "at right angles to c", "isotope": "61Ni", "quadrupole_coupling_size_MHz": 6.91, "highest_NQR_line_MHz": 3.76}, "Si": {"Vzz_1e21_V_per_m2": -1.13, "asymmetry": 0.0}}}, "structure": {"cell": {"a": 4.934, "c": 3.954}, "sites": [["Ni", "6h", 0.8319, 0.6638, 0.25], ["Si", "2c", "1/3", "2/3", 0.25]], "relaxed_in": "r²SCAN", "starting_structure": "a calculated one from the Alexandria database"}, "ground_state": {"method": "r²SCAN", "program": "our DFT code", "energy_above_hull_meV_per_atom": 31, "magnetic_order": "none"}, "notes_on_the_results": {"notes": ["By Löwdin's projections, Ni's d orbitals hold 8.89 electrons, and dxy + dx²−y² − (dxz + dyz)/2 − dz² is 0.00, with z along the axis of Vzz. These counts move charge from anions to cations, so they compare only between sites with like neighbours, and to about 0.03 electron. A positive imbalance makes Vzz more positive, but uneven p orbitals, which aren't counted, often outweigh it.", "At Si, a coarser mesh of k-points may change the gradient by up to a quarter, or by 0.04 × 10²¹ V/m² where it is small.", "The remaining notes are on the crystal's structure and ground state.", "The crystal lies 31 meV per atom above another structure of this formula, one from the Materials Project in space group Pm-3m."]}, "run_times": {"this_property": ["Our DFT code, r²SCAN single point with electric field gradients (8 atoms, 6,069 k-points): 12 s on 16 vCPUs (AMD EPYC).", "Our DFT code, r²SCAN single point with electric field gradients (8 atoms, 2,704 k-points): 23 s on 4 vCPUs (AMD EPYC).", "Our DFT code, r²SCAN single point (8 atoms, 1,300 k-points): 15 s on 4 vCPUs (AMD EPYC).", "Together these used 5.7 vCPU-minutes."]}}